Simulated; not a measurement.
{"formula": "Cs2Sc2PaTe6", "space_group": "C2/m", "property": "magnetic ground state among collinear orders", "method": {"name": "r²SCAN+rVV10", "program": "dft", "known_error": "On compounds of Ce, Yb and the actinides in our tests, it told rightly whether a magnet has a net moment or is an antiferromagnet in 29 of 41, and gave moments to 30 of 43 that have no magnetic order. Its competing phases and elements may have used any of our builds. Put on one zero, their energies agreed within 0.13 meV per atom in nine of ten, but about one magnetic run in fifty ended in another state."}, "notes": ["The moments are spins alone, and a site's is that within a sphere whose radius is about 0.4 of its atom's shortest bond.", "The values with spin–orbit coupling rest on a further run, with no atom moved and the spins started along c. All the others leave it out.", "Few compounds of Pa have been made, so a missing competing phase is likelier than usual.", "A partly filled 5f shell has several states in r²SCAN, and a calculation can end in one that is up to 0.1 eV per atom above the lowest, with another gap and another ranking of the magnetic orders.", "The moments on protactinium are the spins alone, without the orbital moment, which opposes the spin and is usually as large or larger. The real moments on protactinium, and their order, may be quite different, or they may vanish.", "With moments on an open 5f shell, the gap in r²SCAN+rVV10 was typically one to two thirds of HSE06's in our tests, both without spin–orbit coupling, which may narrow them.", "With spin–orbit coupling a gap in r²SCAN+rVV10 is usually too narrow, so it needn't be nearer the real one than the gap without."], "caution": "Some of these results are doubtful; see the notes after them.", "structure": {"cell": {"a": 7.429, "b": 12.929, "c": 9.363, "beta": 104.87}, "sites": [["Cs", "4g", 0, 0.1626, 0], ["Sc", "4h", 0, 0.3326, 0.5], ["Pa", "2c", 0, 0, 0.5], ["Te", "4i", 0.2892, 0, 0.3142], ["Te", "8j", 0.2343, 0.172, 0.6857]], "relaxed_in": "r²SCAN+rVV10", "starting_structure": "a calculated one from the Alexandria database"}, "values": {"magnetic_order": "ferromagnetic", "kind_of_order_is_decided_in_this_method": false, "net_moment_μB_per_formula_unit": 1.0, "magnetisation_T": 0.027, "site_moments_μB": {"Pa": 1.05}, "with_spin_orbit": {"sizes_of_spin_moments_μB": {"Pa": 0.95}, "net_spin_moment_μB_per_formula_unit": 0.93}, "without_it_on_the_same_k_points": {"sizes_of_spin_moments_μB": {"Pa": 1.05}, "net_spin_moment_μB_per_formula_unit": 1.0}, "list_of_orders": [{"order": "parallel spins", "energy_meV_per_magnetic_atom": 0}, {"order": "spins opposed in none of the Pa–Pa pairs at 7.43 Å, none at 7.46 Å and all at 9.36 Å", "energy_meV_per_magnetic_atom": 0.0}, {"order": "spins opposed in none of the Pa–Pa pairs at 7.43 Å, half at 7.46 Å and all at 9.36 Å", "energy_meV_per_magnetic_atom": 0.4}, {"order": "spins opposed in all of the Pa–Pa pairs at 7.43 Å, half at 7.46 Å and none at 9.36 Å", "energy_meV_per_magnetic_atom": 1.0}]}, "ground_state": {"method": "r²SCAN+rVV10", "program": "dft", "energy_above_hull_meV_per_atom": 7}, "notes_on_the_results": {"notes": ["By their coarse meshes of k-points, the list's energies can be several meV off.", "The magnetic order is undecided, since the lowest states are too close to rank with confidence. One of them has opposed spins and no net moment, and the values are for another.", "This is the lowest state found from eight collinear starts. The list's distances and energies, per Pa, are from rougher runs with fewer k-points, on the structure relaxed from parallel spins. With the full k-points, and relaxed only where that promised a gain, the best other state lies within 0.1 meV per Pa of it. The list leaves out further states, from +1.0 up."]}}